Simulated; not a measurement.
{"material": "amorphous Si₄₂Al₃₈B₂₀ oxide", "family": "silicate glasses and oxynitrides", "design": {"base": "Si", "second": "Al", "second_percent": 38, "third": "B", "third_percent": 20, "fourth": null, "fourth_percent": 0, "nitrogen": 0}, "nominal_atomic_percent": {"Al": 14.02, "B": 7.38, "O": 63.1, "Si": 15.5}, "method": "One cell of this glass, which learned potentials quenched from the melt and DFT then relaxed. One cell's values scatter about the glass's. Springs kept the hot anions from pairing. So fast a quench leaves more disorder than a real glass has, and the composition may really crystallise or unmix. VASP then calculated the cells in r²SCAN+rVV10 at one k-point, without spin. A cell counts as relaxed if no force is over 0.15 eV/Å. A learned potential proposes how the ions follow a strain or a field, and directions in which it slides are pinned. That can leave one cell's modulus a fifth too high. The moduli are Voigt's averages, an upper bound. Neighbours are counted within 1.32 times the cation's usual distance to its three nearest anions, and their means are over the cations. The mean bond length averages each kind of bond's median. The formation energy is from the elements' crystals and molecules, whose runs had their own cutoff and k-meshes, with no correction. The electrons' responses are plain r²SCAN's. The spectrum is of independent electrons on a finer mesh, with the empty bands raised by HSE06's shift. Tauc's line is fitted where α is 30,000 to 200,000 per cm, and no gap is given where it ends well below the cells' lowest transitions. The index is at 633 nm, from ε∞ in a finite field, with that spectrum's dispersion.", "check_against_measurements": {"summary": "Against measurements on dense films and bulk glasses of oxides and oxynitrides, this method's mean error, and its root-mean-square error in a change, were: density 1% low and 5% (45 cases); Young's modulus 18% low and 21% (29 cases); index 1% high and 3% (34 cases); dielectric constant κ 3% low and 37% (76 cases); Tauc gap 13% low and 23% (31 cases, and 1 with no value). Over amorphous materials of all sorts, they were 1% high and 2% for 50 bond lengths, and 1% high and 13% for 53 coordination numbers. No formation energy or thermal conductivity was compared.", "properties": {"density": {"bar": "met", "least_change_taken_as_resolved": "12%"}, "Young's modulus": {"bar": "missed, with an error in a change of 21% (23% among films), against a bar of 11% and 64% for predicting no change", "least_change_taken_as_resolved": "26%"}, "refractive index": {"bar": "missed, with an error in a change of 4.1% among films, against a bar of 3.5% and 19% for predicting no change", "least_change_taken_as_resolved": "7%"}, "dielectric constant κ": {"bar": "missed, with an error in a change of 37% (45% among films), against a bar of 15% and 90% for predicting no change", "least_change_taken_as_resolved": "57%"}, "Tauc gap": {"bar": "missed, with an error in a change of 23%, against a bar of 9% and 39% for predicting no change", "least_change_taken_as_resolved": "26%"}, "mean bond length": {"bar": "missed, with an error in a change of 2.7% among films, against a bar of 2% and 22% for predicting no change", "least_change_taken_as_resolved": "4%"}, "mean coordination number": {"bar": "missed, with an error in a change of 13% (15% among films), against a bar of 10% and 69% for predicting no change", "least_change_taken_as_resolved": "17%"}}}, "atoms_in_the_cell": {"Al": 15, "B": 7, "O": 65, "Si": 16}, "density_g_per_cm3": 2.507, "youngs_modulus_gpa": 86.899, "mean_coordination": 4.0, "mean_bond_length_angstrom": 1.669, "formation_energy_ev_per_atom": -2.953, "static_dielectric_constant": 5.381, "refractive_index": 1.542, "tauc_gap_ev": 6.852, "bulk_modulus_gpa": 54.0, "shear_modulus_gpa": 35.273, "electronic_dielectric_constant": 2.35, "hse06_gap_between_levels_at_gamma_ev": 5.626, "failures": [], "structure_from_the_learned_potential": {"cubic_cell_side_angstrom": 10.933, "positions_angstrom": {"Al": [[9.088, 5.286, 0.952], [3.916, 4.687, 3.115], [6.262, 4.89, 8.286], [5.832, 9.163, 5.951], [8.051, 2.704, 1.258], [2.594, 2.586, 7.275], [2.737, 1.564, 10.563], [9.432, 0.02, 5.97], [5.356, 8.173, 9.066], [2.728, 8.756, 7.184], [3.358, 7.857, 1.859], [8.008, 2.744, 6.068], [7.616, 7.017, 10.012], [5.015, 3.511, 0.192], [6.433, 9.308, 1.081]], "B": [[3.027, 9.979, 9.493], [5.594, 1.251, 0.623], [8.374, 0.953, 8.383], [6.437, 0.81, 5.273], [3.641, 3.928, 9.269], [1.964, 3.941, 0.145], [10.288, 7.581, 10.611]], "O": [[2.577, 10.845, 10.443], [9.439, 3.676, 6.183], [1.426, 8.044, 6.315], [0.097, 0.42, 6.558], [4.339, 1.846, 0.412], [10.902, 2.262, 2.548], [5.092, 5.428, 6.865], [3.193, 7.1, 0.267], [1.503, 10.503, 4.433], [7.302, 5.868, 0.623], [10.158, 5.651, 2.229], [5.883, 0.019, 0.892], [4.073, 9.68, 6.278], [6.668, 10.426, 5.073], [6.61, 3.698, 6.694], [1.544, 2.688, 0.25], [6.522, 8.39, 10.521], [0.704, 6.433, 4.312], [8.44, 1.23, 7.014], [10.143, 8.164, 2.931], [5.186, 4.532, 1.69], [7.803, 4.552, 8.994], [1.402, 2.15, 4.609], [9.115, 3.664, 0.131], [2.774, 9.366, 2.41], [6.478, 2.39, 0.51], [8.521, 1.981, 9.267], [6.408, 8.926, 7.62], [4.269, 9.415, 9.599], [0.145, 5.67, 6.766], [2.656, 5.843, 6.007], [7.837, 4.143, 2.255], [2.479, 3.739, 2.796], [6.591, 6.291, 3.147], [1.406, 7.073, 1.889], [9.983, 8.729, 0.313], [5.059, 4.292, 4.365], [8.493, 1.354, 2.106], [8.535, 7.95, 8.787], [9.689, 0.675, 4.388], [8.806, 9.447, 6.551], [1.221, 5.059, 0.237], [5.316, 1.083, 6.122], [7.159, 1.858, 4.832], [2.629, 0.931, 6.422], [10.363, 10.577, 2.071], [3.062, 4.931, 8.458], [5.527, 7.856, 4.887], [8.142, 10.625, 8.809], [3.337, 4.172, 10.723], [3.825, 7.462, 7.823], [1.05, 3.18, 6.969], [6.157, 6.519, 9.0], [3.93, 0.218, 4.106], [5.126, 3.915, 9.351], [5.22, 8.352, 2.133], [2.217, 9.769, 8.426], [3.927, 6.529, 3.094], [3.902, 3.232, 6.413], [9.38, 6.519, 10.605], [10.311, 3.968, 8.685], [0.653, 7.366, 10.213], [3.098, 2.55, 8.98], [7.952, 9.229, 1.905], [2.285, 1.09, 2.35]], "Si": [[5.171, 4.007, 5.921], [1.535, 2.407, 2.999], [3.986, 0.29, 5.713], [5.392, 7.329, 3.419], [0.084, 6.819, 2.887], [3.59, 5.939, 7.313], [1.156, 6.542, 5.856], [9.865, 0.994, 2.825], [10.699, 4.115, 7.091], [2.607, 10.691, 3.227], [9.547, 9.204, 1.816], [6.677, 5.219, 1.975], [1.659, 6.625, 0.291], [8.962, 3.547, 9.412], [8.064, 9.2, 7.949], [1.163, 0.786, 5.463]]}}, "structure_relaxed_by_dft": {"cubic_cell_side_angstrom": 10.926, "positions_angstrom": {"Al": [[9.081, 5.277, 0.956], [3.91, 4.681, 3.113], [6.261, 4.881, 8.282], [5.825, 9.144, 5.949], [8.048, 2.7, 1.253], [2.593, 2.584, 7.284], [2.727, 1.558, 10.571], [9.436, 0.016, 5.972], [5.358, 8.164, 9.058], [2.737, 8.761, 7.177], [3.339, 7.849, 1.856], [8.005, 2.737, 6.068], [7.603, 7.003, 10.013], [5.014, 3.517, 0.19], [6.427, 9.303, 1.082]], "B": [[3.021, 9.972, 9.49], [5.59, 1.252, 0.626], [8.371, 0.943, 8.378], [6.439, 0.806, 5.267], [3.634, 3.931, 9.268], [1.96, 3.946, 0.155], [10.275, 7.585, 10.589]], "O": [[2.575, 10.83, 10.455], [9.432, 3.669, 6.192], [1.434, 8.04, 6.315], [0.1, 0.427, 6.567], [4.332, 1.85, 0.418], [10.88, 2.274, 2.551], [5.089, 5.417, 6.862], [3.198, 7.114, 0.249], [1.506, 10.5, 4.441], [7.282, 5.851, 0.611], [10.155, 5.648, 2.227], [5.882, 0.019, 0.891], [4.074, 9.679, 6.276], [6.657, 10.41, 5.072], [6.609, 3.687, 6.698], [1.541, 2.691, 0.262], [6.517, 8.38, 10.518], [0.721, 6.433, 4.299], [8.435, 1.219, 7.005], [10.149, 8.168, 2.922], [5.178, 4.519, 1.697], [7.799, 4.541, 8.994], [1.399, 2.15, 4.604], [9.115, 3.658, 0.133], [2.778, 9.359, 2.421], [6.476, 2.397, 0.503], [8.536, 1.973, 9.258], [6.41, 8.911, 7.613], [4.269, 9.407, 9.575], [0.149, 5.669, 6.756], [2.661, 5.832, 5.991], [7.84, 4.146, 2.248], [2.471, 3.746, 2.788], [6.589, 6.295, 3.138], [1.41, 7.08, 1.871], [9.99, 8.734, 0.308], [5.055, 4.282, 4.36], [8.472, 1.355, 2.116], [8.539, 7.936, 8.793], [9.68, 0.67, 4.391], [8.815, 9.435, 6.549], [1.222, 5.07, 0.23], [5.323, 1.088, 6.127], [7.157, 1.86, 4.825], [2.631, 0.936, 6.424], [10.361, 10.585, 2.064], [3.055, 4.938, 8.458], [5.502, 7.839, 4.891], [8.133, 10.609, 8.806], [3.335, 4.175, 10.726], [3.832, 7.463, 7.809], [1.051, 3.173, 6.963], [6.153, 6.511, 8.989], [3.927, 0.234, 4.107], [5.123, 3.913, 9.345], [5.215, 8.352, 2.129], [2.204, 9.766, 8.422], [3.921, 6.52, 3.082], [3.9, 3.225, 6.418], [9.361, 6.523, 10.618], [10.317, 3.977, 8.688], [0.647, 7.362, 10.179], [3.089, 2.545, 8.987], [7.95, 9.225, 1.901], [2.271, 1.093, 2.346]], "Si": [[5.171, 3.996, 5.92], [1.522, 2.415, 2.991], [3.989, 0.299, 5.716], [5.384, 7.327, 3.413], [0.092, 6.818, 2.879], [3.588, 5.937, 7.305], [1.164, 6.539, 5.844], [9.851, 0.998, 2.827], [10.699, 4.115, 7.09], [2.605, 10.691, 3.227], [9.547, 9.208, 1.809], [6.667, 5.213, 1.973], [1.661, 6.636, 0.268], [8.966, 3.541, 9.408], [8.067, 9.183, 7.944], [1.168, 0.794, 5.471]]}}, "run_times": ["melt and quench on the learned potential PET-MAD-S 1.6 (with VASP's single points, to correct its pressure), 6 runs (100 to 103 atoms): 7,105 to 9,370 s each on 4 vCPUs (AMD EPYC).", "r²SCAN+rVV10 relaxation in VASP, 6 runs (100 to 103 atoms): 163 to 798 s each on 16 vCPUs (AMD EPYC).", "r²SCAN response to a field in VASP, 4 runs (100 to 103 atoms): 903 to 1,443 s each on 16 vCPUs (AMD EPYC).", "r²SCAN response to a field in VASP (again, by damped steps, as the Born charges had missed their sum rule), 3 runs (103 atoms): 1,242 to 2,141 s each on 16 vCPUs (AMD EPYC, Intel Xeon).", "r²SCAN+rVV10 force constants in VASP, 4 runs (100 to 103 atoms): 619 to 749 s each on 16 vCPUs (AMD EPYC, Intel Xeon).", "r²SCAN+rVV10 elastic constants in VASP, 6 runs (100 to 103 atoms): 841 to 1,292 s each on 16 vCPUs (AMD EPYC, Intel Xeon).", "HSE06 levels in VASP, 4 runs (100 to 103 atoms): 108 to 157 s each on 16 vCPUs (AMD EPYC).", "r²SCAN optical spectrum in VASP, 4 runs (100 to 103 atoms): 651 to 762 s each on 16 vCPUs (AMD EPYC)."]}